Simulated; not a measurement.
{"formula": "Ni6GaSn", "space_group": "P-6m2", "property": "magnetic ground state among collinear orders", "method": {"name": "r²SCAN", "program": "dft", "known_error": "On metals of V to Ni other than oxides and halides in our tests, it told rightly whether a magnet has a net moment or is an antiferromagnet in 82 of 96, made strong magnets' net moments 14% too large on average, and gave moments to 13 of 22 that have no magnetic order. Its competing phases and elements may have used any of our builds. Put on one zero, their energies agreed within 0.13 meV per atom in nine of ten, but about one magnetic run in fifty ended in another state."}, "notes": ["The moments are spins alone, and a site's is that within a sphere whose radius is about 0.4 of its atom's shortest bond.", "A label such as Ni1 counts that element's sites, in the structure's order.", "The values with spin–orbit coupling rest on a further run, with no atom moved and the spins started along c. All the others leave it out.", "Plain r²SCAN's moments in the antiferromagnetic metals that we tested were about right where the measured ones are large, but 1 to 2 μB too high where those are about 2 μB or less. Plain r²SCAN also gives moments, small or large, to many metals that have no magnetic order."], "caution": "Some of these results are doubtful; see the notes after them.", "structure": {"cell": {"a": 5.156, "c": 4.118}, "sites": [["Ni", "3j", 0.5081, 0.4919, 0], ["Ni", "3k", 0.8314, 0.1686, 0.5], ["Ga", "1a", 0, 0, 0], ["Sn", "1d", "1/3", "2/3", 0.5]], "relaxed_in": "r²SCAN", "starting_structure": "a calculated one from the Open Quantum Materials Database"}, "values": {"magnetic_order": "antiferromagnetic", "kind_of_order_is_decided_in_this_method": true, "net_moment_μB_per_formula_unit": 0.0, "site_moments_μB": {"Ni1": [0.3, -0.3, 0.25, -0.25], "Ni2": [0.28, -0.28, 0.25, -0.25]}, "with_spin_orbit": {"sizes_of_spin_moments_μB": {"Ni": 0.22}}, "without_it_on_the_same_k_points": {"sizes_of_spin_moments_μB": {"Ni": 0.23}}, "list_of_orders": [{"order": "the ground state's order (spins opposed in 2/3 of the Ni2–Ni2 pairs at 2.60 Å)", "energy_meV_per_magnetic_atom": -3.3}, {"order": "parallel spins (0.1 μB on Ni)", "energy_meV_per_magnetic_atom": 0}, {"order": "no moments", "energy_meV_per_magnetic_atom": 0.3}]}, "ground_state": {"method": "r²SCAN", "program": "dft", "energy_above_hull_meV_per_atom": 30}, "notes_on_the_results": {"notes": ["By their coarse meshes of k-points, the list's energies can be several meV off.", "Another structure of this formula, one built by analogy with a form of Ni₆GaSi, in space group P4/mmm, lies 21 meV per atom below the crystal.", "Spins are parallel out to 2.55 Å, and opposed in 2/3 of the Ni2–Ni2 pairs at 2.61 Å and in 2/3 of the Ni1–Ni1 pairs at 2.70 Å. Only some starts reach its moments, and DFT often gives such a metal moments that the real one lacks, so this one's may not be real.", "This is the lowest state found from 13 collinear starts. The list's distances and energies, per Ni, are from rougher runs with fewer k-points, on the structure relaxed from parallel spins. With the two compared states relaxed and with the full k-points, this state lies 4.1 meV per Ni below parallel spins."]}}